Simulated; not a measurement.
{"formula": "Fe4Pd15Ag", "space_group": "P4/mmm", "property": "plasma frequency and Fermi velocity", "method": {"name": "r²SCAN", "program": "The DFT code and BoltzTraP2 26.3.1", "known_error": "In our tests on 28 metals, its plasma frequencies missed the measured ones by 13% in the median and were mostly too high, most of all in the magnets Fe and FeSn, at 1.7 and 2.6 times the measured."}, "notes": ["BoltzTraP2 interpolated the bands from 3250 irreducible k-points. The sums over the Fermi surface are at 300 K, without spin–orbit coupling. The plasma frequency is Drude's, unscreened. All electrons are taken to have one mean free path λ, which isn't calculated. Correlations that make electrons heavier are left out.", "These are the figures of the magnetic order that is given, and can change much with that order.", "The remaining notes are on the crystal's structure and ground state.", "r²SCAN puts the magnetic metals Cr, Fe and Co too low in energy beside many of their compounds, so one that has been made can seem unstable, most of all where that element is among its competing phases.", "r²SCAN can give a metal moments that are too large, or that the real one lacks, and can choose the wrong order."], "values": {"plasma_frequency_eV": 5.16, "rms_fermi_velocity_1e5_m_per_s": 4.9, "resistivity_times_mean_free_path_1e-16_ohm_m2": 12.2, "lowest_plasma_frequency_eV": 4.98, "highest_plasma_frequency_eV": 5.24, "resistivity_times_mean_free_path_along_best_axis_1e-16_ohm_m2": 11.2, "resistivity_times_mean_free_path_along_worst_axis_1e-16_ohm_m2": 15.0, "spin_polarisation_of_current_percent": 60}, "structure": {"cell": {"a": 3.883, "c": 19.361}, "sites": [["Fe", "2g", 0, 0, 0.2007], ["Fe", "2g", 0, 0, 0.4009], ["Pd", "1c", 0.5, 0.5, 0], ["Pd", "2e", 0, 0.5, 0.5], ["Pd", "2h", 0.5, 0.5, 0.2044], ["Pd", "2h", 0.5, 0.5, 0.4012], ["Pd", "4i", 0, 0.5, 0.1067], ["Pd", "4i", 0, 0.5, 0.3027], ["Ag", "1a", 0, 0, 0]], "relaxed_in": "r²SCAN", "starting_structure": "a calculated one from the Alexandria database"}, "ground_state": {"method": "r²SCAN", "program": "dft", "energy_above_hull_meV_per_atom": 15, "magnetic_order": "ferromagnetic"}, "notes_on_the_results": {"notes": ["The plasma frequency is 5.24 eV in the ab plane and 4.98 along c, with a root mean square of 5.16.", "The resistivity times λ is 11.2 × 10⁻¹⁶ Ω m² in the ab plane and 15.0 along c, with a harmonic mean of 12.2.", "The mean plasma frequency is 4.61 eV for the majority spin and 2.32 eV for the minority spin, which add in squares. In these sums the two spins have 0.13 and 0.48 states per eV and atom, with root-mean-square velocities of 9.41 and 2.49 × 10⁵ m/s. With one relaxation time, the current's spin polarisation is 60%, in favour of the majority spin."]}, "run_times": {"this_property": ["r²SCAN single point with band energies, 41 runs (20 atoms, 784 k-points, spin-polarised): from 64 s (bands at 160 k-points) to 4.6 min (bands at 191 k-points) on 16 vCPUs, summing to 1.7 h.", "BoltzTraP2, band interpolation and Boltzmann transport, 5 runs (20 atoms): from 19 s (36 bands, 44 irreducible k-points) to 47 s (36 bands, 1,224 irreducible k-points) on 4 vCPUs (AMD EPYC), summing to 2.4 min.", "BoltzTraP2, band interpolation and Boltzmann transport (20 atoms, 36 bands, 3,250 irreducible k-points): 84 s on 32 vCPUs (AMD EPYC).", "Together these used 29 vCPU-hours."]}}